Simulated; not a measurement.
{"material": "Sn(100) on Al-ended Ti₂AlN(0001) (211 MAX structure)", "family": "metal films on conducting carbides and nitrides", "design": {"metal": "Sn(100)", "substrate": "Ti2AlN(0001):Al"}, "interface": "Sn(100) on Al-ended Ti₂AlN(0001) (211 MAX structure)", "metal_structure": "β-tin", "model": "A clean film on a clean face, at 0 K. It is strained to a common cell with at least six of its atoms to a layer, and never to a smaller one or a multiple of that, even where the two lattices match, so it usually meets the face at many different sites. The work of adhesion is the work to part them, or twice the metal's surface energy if that is less. The contact angle follows from it by the Young–Dupré equation.", "method": "r²SCAN+rVV10 with PAW at 450 eV, in the DFT code. The learned potential PET-MAD searched for the face's reconstruction and the film's placing, and DFT relaxed the lowest that it found, with the ceramic's lower half held and the film's outer layers rigid. There is no dipole correction. Each material's crystal and surface energy, and an insulator's band edges, were calculated once beforehand, and aren't among this design's timed runs.", "check_against_measurements": {"summary": "The work of adhesion was compared with published wetting, mostly read at second hand (Samsonov 1980, Xiao 1996, Nicholas 1998, Frage 2002, and others). Nearly all is of liquid drops, whose works were divided by 0.78, the median ratio of the liquids' measured tensions to the calculated surface energies. Only six pairs on these crystals were scored, too few for a verdict. Changes between Ag, Cu, Co and Ni on TiN were 0.89 J/m² off, against 1.68 for predicting none. The one change of substrate was 2.7 J/m² off, against a single doubtful angle for Co on ZrN, so the least change is supported only for a change of metal. On TiN and TiC, Ag, Cu, Co and Sn came out 0.5 to 1.2 J/m² too high. Pairs that reacted in the laboratory or were disputed were left out, though some are allowed here, such as Co on TiC. The angle was not scored, and the height is unchecked. Those six are all on the rock salt structure. Two that were found later, Cu on Mo₂C and Ag on Ti₂SnC, were missed by 0.1 and 0.2 J/m². The second was calculated to wet fully, so its value is just twice silver's surface energy. The other structures are unchecked, as are films of Sb, Bi and compounds.", "properties": {"work of adhesion": {"bar": "missed, with an error in a change of 1.30 J/m² where at most 0.45 was allowed, on 4 independent changes where 8 were needed", "least_change_taken_as_resolved": "1.5 J/m²"}}}, "warnings": ["This face's ending names its highest atoms, or an ionic crystal's highest cation, which needn't make up its whole outer plane."], "work_of_adhesion_J_per_m2": 1.19, "work_to_part_J_per_m2": 1.55, "work_to_part_before_sides_relax_J_per_m2": 1.69, "work_to_part_by_PET_MAD_J_per_m2": 1.18, "given_back_as_sides_relax_J_per_m2": {"film": 0.12, "ceramic": 0.02}, "contact_angle_degrees": 0, "metal_surface_energy_J_per_m2": 0.59, "ceramic_surface_energy_mean_of_both_faces_J_per_m2": 2.55, "first_layer_above_highest_ceramic_atom_angstrom": 2.57, "first_layer_to_nearest_ceramic_atom": {"Sn–Al": {"least_angstrom": 2.77, "mean_angstrom": 2.87, "film_atoms": 10, "film_atoms_near_the_least": 10, "near_means_within_angstrom": 0.35}, "Sn–Ti": {"least_angstrom": 4.65, "mean_angstrom": 4.94, "film_atoms": 10, "film_atoms_near_the_least": 6, "near_means_within_angstrom": 0.35}, "Sn–N": {"least_angstrom": 5.94, "mean_angstrom": 6.09, "film_atoms": 10, "film_atoms_near_the_least": 9, "near_means_within_angstrom": 0.35}}, "in_the_top_angstrom_of_a_cell_of_the_bare_face": "1 Al", "area_angstrom2": 91.7, "film_principal_strains": [0.0127, -0.0214], "angle_as_laid_between_film_shortest_in_plane_bond_and_face_shortest_repeat_degrees": 14.6, "k_mesh": [4, 2, 1], "crystals": ["Ti₂AlN is indexed in P63/mmc, with a = 2.971 Å, c = 13.601 Å, as DFT relaxed it. It started from the Materials Project's entry mp-4978, which PET-MAD relaxed first."], "structure_relaxed_by_PET_MAD": {"cell_angstrom": [[-2.971, 5.146, 0.0], [-13.369, -7.719, 0.0], [0.0, 0.0, 33.781]], "elements": ["Al", "Al", "Al", "Al", "Al", "Al", "Al", "Al", "Al", "Al", "Al", "Al", "Ti", "Ti", "Ti", "Ti", "Ti", "Ti", "Ti", "Ti", "Ti", "Ti", "Ti", "Ti", "N", "N", "N", "N", "N", "N", "N", "N", "N", "N", "N", "N", "Ti", "Ti", "Ti", "Ti", "Ti", "Ti", "Ti", "Ti", "Ti", "Ti", "Ti", "Ti", "Al", "Al", "Al", "Al", "Al", "Al", "Al", "Al", "Al", "Al", "Al", "Al", "Ti", "Ti", "Ti", "Ti", "Ti", "Ti", "Ti", "Ti", "Ti", "Ti", "Ti", "Ti", "N", "N", "N", "N", "N", "N", "N", "N", "N", "N", "N", "N", "Ti", "Ti", "Ti", "Ti", "Ti", "Ti", "Ti", "Ti", "Ti", "Ti", "Ti", "Ti", "Sn", "Sn", "Sn", "Sn", "Sn", "Sn", "Sn", "Sn", "Sn", "Sn", "Sn", "Sn", "Sn", "Sn", "Sn", "Sn", "Sn", "Sn", "Sn", "Sn", "Sn", "Sn", "Sn", "Sn", "Sn", "Sn", "Sn", "Sn", "Sn", "Sn", "Sn", "Sn", "Sn", "Sn", "Sn", "Sn", "Sn", "Sn", "Sn", "Sn"], "positions_angstrom": [[-13.356, -4.284, 16.774], [-11.9, -6.876, 16.798], [-10.384, -4.225, 16.777], [-8.919, -1.718, 16.785], [-11.828, -1.706, 16.777], [-7.446, -4.308, 16.777], [-5.918, -1.699, 16.796], [-4.523, 0.825, 16.789], [-7.404, 0.875, 16.809], [-2.99, -1.712, 16.77], [-1.426, 0.811, 16.828], [-2.96, 3.449, 16.805], [-11.888, -3.427, 14.61], [-10.401, -5.999, 14.605], [-8.919, -3.424, 14.623], [-7.42, -0.852, 14.633], [-10.4, -0.856, 14.622], [-5.941, -3.43, 14.625], [-4.455, -0.852, 14.624], [-2.967, 1.713, 14.616], [-5.94, 1.724, 14.627], [-1.476, -0.854, 14.628], [-13.367, -5.999, 14.629], [-14.857, -3.424, 14.63], [-13.373, -2.57, 13.435], [-11.886, -5.144, 13.435], [-10.4, -2.57, 13.428], [-8.911, 0.002, 13.442], [-8.914, -5.142, 13.433], [-7.427, -2.569, 13.443], [-5.942, 0.004, 13.436], [-4.453, 2.575, 13.441], [-4.457, -2.57, 13.438], [-2.968, 0.0, 13.439], [-14.854, -5.143, 13.442], [-13.368, -7.716, 13.434], [-13.373, -4.289, 12.267], [-11.886, -6.862, 12.266], [-10.399, -4.287, 12.262], [-8.911, -1.714, 12.269], [-11.885, -1.714, 12.263], [-7.428, -4.287, 12.27], [-5.942, -1.716, 12.27], [-4.456, 0.857, 12.268], [-7.427, 0.858, 12.27], [-2.969, -1.716, 12.269], [-1.485, 0.857, 12.27], [-2.97, 3.43, 12.269], [-11.884, -3.431, 10.035], [-13.369, -0.858, 10.035], [-8.913, -3.431, 10.035], [-7.427, -0.858, 10.035], [-10.398, -0.858, 10.035], [-8.913, 1.715, 10.035], [-4.456, -0.858, 10.035], [-2.971, 1.715, 10.035], [-5.942, 1.715, 10.035], [-4.456, 4.288, 10.035], [-13.369, -6.004, 10.035], [-14.855, -3.431, 10.035], [-13.371, -4.287, 7.791], [-11.886, -6.86, 7.791], [-10.4, -4.287, 7.791], [-8.915, -1.714, 7.791], [-11.886, -1.714, 7.791], [-7.429, -4.287, 7.791], [-5.944, -1.714, 7.791], [-4.458, 0.859, 7.791], [-7.429, 0.859, 7.791], [-2.973, -1.714, 7.791], [-1.487, 0.859, 7.791], [-2.973, 3.432, 7.791], [-13.371, -2.571, 6.629], [-11.886, -5.144, 6.629], [-10.4, -2.571, 6.629], [-8.915, 0.002, 6.629], [-8.915, -5.144, 6.629], [-7.43, -2.571, 6.629], [-5.944, 0.002, 6.629], [-4.459, 2.575, 6.629], [-4.459, -2.571, 6.629], [-2.973, 0.002, 6.629], [-1.488, 2.575, 6.629], [-0.002, 0.002, 6.629], [-11.886, -3.429, 5.5], [-10.4, -6.002, 5.5], [-8.915, -3.429, 5.5], [-7.429, -0.856, 5.5], [-10.4, -0.856, 5.5], [-5.944, -3.429, 5.5], [-4.458, -0.856, 5.5], [-2.973, 1.717, 5.5], [-5.944, 1.717, 5.5], [-1.487, -0.856, 5.5], [-13.371, -6.002, 5.5], [-14.856, -3.429, 5.5], [-3.138, 1.841, 19.238], [-5.837, 0.262, 19.354], [-8.572, -1.206, 19.506], [-11.13, -2.881, 19.33], [-13.924, -4.235, 19.502], [-2.336, -1.134, 19.424], [-5.033, -2.712, 19.333], [-7.714, -4.148, 19.528], [-10.332, -5.849, 19.228], [-13.118, -7.184, 19.415], [-0.435, 0.019, 22.444], [-3.121, -1.512, 22.404], [-5.772, -3.071, 22.413], [-8.466, -4.624, 22.418], [-11.122, -6.147, 22.409], [-2.448, 2.29, 22.416], [-5.115, 0.767, 22.406], [-7.763, -0.794, 22.426], [-10.457, -2.339, 22.407], [-13.116, -3.868, 22.411], [-3.173, 1.876, 25.347], [-5.846, 0.333, 25.347], [-8.52, -1.211, 25.347], [-11.194, -2.755, 25.347], [-13.868, -4.298, 25.347], [-2.356, -1.082, 25.347], [-5.03, -2.626, 25.347], [-7.703, -4.17, 25.347], [-10.377, -5.714, 25.347], [-13.051, -7.257, 25.347], [-0.35, 0.076, 28.281], [-3.024, -1.468, 28.281], [-5.698, -3.012, 28.281], [-8.372, -4.556, 28.281], [-11.046, -6.099, 28.281], [-2.504, 2.262, 28.281], [-5.178, 0.719, 28.281], [-7.852, -0.825, 28.281], [-10.526, -2.369, 28.281], [-13.2, -3.912, 28.281]]}, "structure_relaxed_by_DFT": {"cell_angstrom": [[-2.971, 5.146, 0.0], [-13.369, -7.719, 0.0], [0.0, 0.0, 33.781]], "elements": ["Al", "Al", "Al", "Al", "Al", "Al", "Al", "Al", "Al", "Al", "Al", "Al", "Ti", "Ti", "Ti", "Ti", "Ti", "Ti", "Ti", "Ti", "Ti", "Ti", "Ti", "Ti", "N", "N", "N", "N", "N", "N", "N", "N", "N", "N", "N", "N", "Ti", "Ti", "Ti", "Ti", "Ti", "Ti", "Ti", "Ti", "Ti", "Ti", "Ti", "Ti", "Al", "Al", "Al", "Al", "Al", "Al", "Al", "Al", "Al", "Al", "Al", "Al", "Ti", "Ti", "Ti", "Ti", "Ti", "Ti", "Ti", "Ti", "Ti", "Ti", "Ti", "Ti", "N", "N", "N", "N", "N", "N", "N", "N", "N", "N", "N", "N", "Ti", "Ti", "Ti", "Ti", "Ti", "Ti", "Ti", "Ti", "Ti", "Ti", "Ti", "Ti", "Sn", "Sn", "Sn", "Sn", "Sn", "Sn", "Sn", "Sn", "Sn", "Sn", "Sn", "Sn", "Sn", "Sn", "Sn", "Sn", "Sn", "Sn", "Sn", "Sn", "Sn", "Sn", "Sn", "Sn", "Sn", "Sn", "Sn", "Sn", "Sn", "Sn", "Sn", "Sn", "Sn", "Sn", "Sn", "Sn", "Sn", "Sn", "Sn", "Sn"], "positions_angstrom": [[-13.39, -4.275, 16.78], [-11.913, -6.857, 16.8], [-10.412, -4.199, 16.791], [-8.901, -1.68, 16.799], [-11.828, -1.73, 16.787], [-7.49, -4.306, 16.784], [-5.894, -1.696, 16.807], [-4.546, 0.83, 16.796], [-7.393, 0.9, 16.82], [-2.972, -1.683, 16.771], [-1.417, 0.818, 16.838], [-2.96, 3.48, 16.82], [-11.892, -3.425, 14.594], [-10.393, -5.992, 14.588], [-8.92, -3.413, 14.612], [-7.412, -0.843, 14.616], [-10.397, -0.852, 14.608], [-5.946, -3.429, 14.607], [-4.449, -0.847, 14.603], [-2.967, 1.717, 14.6], [-5.94, 1.737, 14.605], [-1.472, -0.846, 14.605], [-13.368, -5.989, 14.611], [-14.855, -3.418, 14.612], [-13.372, -2.566, 13.432], [-11.886, -5.139, 13.433], [-10.401, -2.564, 13.427], [-8.91, 0.005, 13.442], [-8.91, -5.134, 13.433], [-7.427, -2.563, 13.444], [-5.938, 0.011, 13.433], [-4.452, 2.582, 13.438], [-4.458, -2.565, 13.436], [-2.966, 0.006, 13.436], [-14.855, -5.137, 13.438], [-13.367, -7.709, 13.429], [-13.373, -4.283, 12.266], [-11.886, -6.855, 12.264], [-10.399, -4.281, 12.263], [-8.911, -1.708, 12.272], [-11.885, -1.708, 12.262], [-7.428, -4.281, 12.271], [-5.942, -1.709, 12.268], [-4.456, 0.864, 12.265], [-7.427, 0.864, 12.268], [-2.969, -1.709, 12.267], [-1.486, 0.864, 12.265], [-2.97, 3.436, 12.266], [-11.884, -3.431, 10.035], [-13.369, -0.858, 10.035], [-8.913, -3.431, 10.035], [-7.427, -0.858, 10.035], [-10.398, -0.858, 10.035], [-8.913, 1.715, 10.035], [-4.456, -0.858, 10.035], [-2.971, 1.715, 10.035], [-5.942, 1.715, 10.035], [-4.456, 4.288, 10.035], [-13.369, -6.004, 10.035], [-14.855, -3.431, 10.035], [-13.371, -4.287, 7.791], [-11.886, -6.86, 7.791], [-10.4, -4.287, 7.791], [-8.915, -1.714, 7.791], [-11.886, -1.714, 7.791], [-7.429, -4.287, 7.791], [-5.944, -1.714, 7.791], [-4.458, 0.859, 7.791], [-7.429, 0.859, 7.791], [-2.973, -1.714, 7.791], [-1.487, 0.859, 7.791], [-2.973, 3.432, 7.791], [-13.371, -2.571, 6.629], [-11.886, -5.144, 6.629], [-10.4, -2.571, 6.629], [-8.915, 0.002, 6.629], [-8.915, -5.144, 6.629], [-7.43, -2.571, 6.629], [-5.944, 0.002, 6.629], [-4.459, 2.575, 6.629], [-4.459, -2.571, 6.629], [-2.973, 0.002, 6.629], [-1.488, 2.575, 6.629], [-0.002, 0.002, 6.629], [-11.886, -3.429, 5.5], [-10.4, -6.002, 5.5], [-8.915, -3.429, 5.5], [-7.429, -0.856, 5.5], [-10.4, -0.856, 5.5], [-5.944, -3.429, 5.5], [-4.458, -0.856, 5.5], [-2.973, 1.717, 5.5], [-5.944, 1.717, 5.5], [-1.487, -0.856, 5.5], [-13.371, -6.002, 5.5], [-14.856, -3.429, 5.5], [-3.144, 1.837, 19.266], [-5.848, 0.233, 19.364], [-8.555, -1.319, 19.55], [-11.172, -2.852, 19.371], [-13.827, -4.37, 19.538], [-2.39, -1.164, 19.452], [-5.038, -2.716, 19.389], [-7.659, -4.244, 19.545], [-10.37, -5.824, 19.238], [-13.064, -7.347, 19.418], [-0.421, -0.019, 22.391], [-3.091, -1.549, 22.367], [-5.753, -3.094, 22.371], [-8.443, -4.658, 22.376], [-11.113, -6.2, 22.35], [-2.425, 2.258, 22.371], [-5.093, 0.726, 22.322], [-7.763, -0.828, 22.398], [-10.453, -2.383, 22.37], [-13.108, -3.927, 22.387], [-3.169, 1.85, 25.311], [-5.843, 0.306, 25.311], [-8.516, -1.238, 25.311], [-11.19, -2.781, 25.311], [-13.864, -4.325, 25.311], [-2.352, -1.109, 25.311], [-5.026, -2.653, 25.311], [-7.7, -4.196, 25.311], [-10.373, -5.74, 25.311], [-13.047, -7.284, 25.311], [-0.346, 0.049, 28.244], [-3.02, -1.495, 28.244], [-5.694, -3.039, 28.244], [-8.368, -4.582, 28.244], [-11.042, -6.126, 28.244], [-2.5, 2.236, 28.244], [-5.174, 0.692, 28.244], [-7.848, -0.852, 28.244], [-10.522, -2.395, 28.244], [-13.196, -3.939, 28.244]]}, "work_of_adhesion_is_capped": "The calculated work to part is larger than the metal's own work of cohesion, so the work of adhesion is the latter. The work to part is the interface's, and a margin of under about 0.1 J/m² doesn't settle which would break first.", "run_times": ["search of a film's placings with PET-MAD (136 atoms): 54 s on 16 vCPUs (AMD EPYC).", "r²SCAN+rVV10 relaxation of a slab, 5 runs (40 to 136 atoms): 33 to 325 s each on 16 vCPUs (AMD EPYC, Intel Xeon)."]}